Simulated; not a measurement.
{"formula": "C12H16O7", "space_group": "P-1", "property": "effective masses", "method": {"name": "r²SCAN+rVV10 without spin–orbit coupling or phonons, as the bare bands' conductivity masses, averaged over each edge's carriers at 300 K", "program": "The DFT code and BoltzTraP2 26.3.1"}, "notes": ["A carrier's mass is the harmonic mean over directions.", "The distance to the next band is the least at one k-point, among the states within 0.1 eV of the edge.", "A density-of-states mass gives the effective density of states at 300 K, and can lie under the conductivity mass where a band isn't parabolic.", "Values are capped at 50 mₑ. A heavier mass is only rough, and the interpolation's noise can make it far too light.", "Coordinates of k are in the reciprocal axes of the conventional cell.", "The remaining notes are on the crystal's structure and ground state.", "In a crystal of molecules, the gap in r²SCAN+rVV10 was typically 35 to 45% narrower than by G₀W₀ in our tests."], "structure": {"cell": {"a": 8.037, "b": 8.669, "c": 10.052, "alpha": 69.32, "beta": 77.13, "gamma": 68.93}, "sites": [["C", "2i", 0.048, 0.2214, 0.0566], ["C", "2i", 0.0502, 0.9236, 0.712], ["C", "2i", 0.0866, 0.7138, 0.0501], ["C", "2i", 0.1422, 0.7251, 0.753], ["C", "2i", 0.1816, 0.647, 0.6321], ["C", "2i", 0.1785, 0.0311, 0.6492], ["C", "2i", 0.2369, 0.2108, 0.9901], ["C", "2i", 0.2683, 0.2313, 0.4414], ["C", "2i", 0.2767, 0.6987, 0.9736], ["C", "2i", 0.3109, 0.6748, 0.3931], ["C", "2i", 0.3106, 0.6674, 0.8307], ["C", "2i", 0.4196, 0.7804, 0.2835], ["H", "2i", 0.0455, 0.041, 0.364], ["H", "2i", 0.0495, 0.8031, 0.1133], ["H", "2i", 0.077, 0.5882, 0.1216], ["H", "2i", 0.1854, 0.6898, 0.3574], ["H", "2i", 0.2388, 0.3366, 0.9145], ["H", "2i", 0.2296, 0.2938, 0.3336], ["H", "2i", 0.2844, 0.1167, 0.9306], ["H", "2i", 0.248, 0.3269, 0.4951], ["H", "2i", 0.3247, 0.1738, 0.0722], ["H", "2i", 0.3035, 0.8221, 0.9474], ["H", "2i", 0.3482, 0.9186, 0.2617], ["H", "2i", 0.3782, 0.5993, 0.0405], ["H", "2i", 0.3855, 0.5371, 0.4253], ["H", "2i", 0.407, 0.1479, 0.4402], ["H", "2i", 0.4434, 0.7481, 0.1841], ["H", "2i", 0.4513, 0.2457, 0.6817], ["O", "2i", 0.0396, 0.0535, 0.1551], ["O", "2i", 0.0073, 0.6675, 0.8548], ["O", "2i", 0.1444, 0.5204, 0.6412], ["O", "2i", 0.1493, 0.1277, 0.5153], ["O", "2i", 0.2647, 0.7362, 0.5183], ["O", "2i", 0.2924, 0.0279, 0.7118], ["O", "2i", 0.4582, 0.6008, 0.7776]], "relaxed_in": "r²SCAN+rVV10", "starting_structure": "a measured one from the Crystallography Open Database"}, "values": {"electron_mass_mₑ": 12, "electron_masses_by_direction_mₑ": {"at 10° from [1−10]": 5.6, "at 15° from [110]": 20, "at 2° from the normal to the ab plane": "over 50"}, "electron_density_of_states_mass_mₑ": 8.6, "effective_density_of_conduction_states_at_300_K_per_cm3": 6.3e+20, "conduction_bottom_at": "Γ", "distance_to_the_next_conduction_band_eV": 0.05, "hole_mass_mₑ": "over 50", "hole_masses_by_direction_mₑ": {"at 18° from c": "over 50", "at 16° from [1−10]": "over 50", "at 21° from [110]": "over 50"}, "hole_density_of_states_mass_mₑ": 17, "effective_density_of_valence_states_at_300_K_per_cm3": 1.7e+21, "valence_top_at": "zone-boundary point k = (0.5, 0, 0.5)", "distance_to_the_next_valence_band_eV": 0.15}, "ground_state": {"method": "r²SCAN+rVV10", "program": "dft", "energy_above_hull_meV_per_atom": 227, "magnetic_order": "none"}, "notes_on_the_results": {"notes": ["Electrons, whose edge lies at Γ: 5.57 mₑ at 10° from [1−10], 19.9 at 15° from [110] and 93 at 2° from the normal to the ab plane, with a harmonic mean of 12.5. Their density-of-states mass, with all bands and valleys, is 8.61 mₑ. At the edge's own wavevector, the next band lies 0.17 eV higher. Among the states within 0.1 eV of the edge, that vertical distance falls to about 0.05 eV.", "Holes, whose edge lies at the zone-boundary point k = (0.5, 0, 0.5): 65 mₑ at 18° from c, 94 at 16° from [1−10] and 390 at 21° from [110], with a harmonic mean of 110. Their density-of-states mass, with all bands and valleys, is 16.8 mₑ. At the edge's own wavevector, the next band lies 0.22 eV lower. Among the states within 0.1 eV of the edge, that vertical distance falls to about 0.15 eV.", "The remaining notes are on the crystal's structure and ground state.", "Its volume ends 11% smaller than in the measured structure from which it began. The calculation leaves out thermal and zero-point expansion."], "on_the_method": {"known_error": "We have no test on crystals of molecules or on bands as narrow as its electrons' and holes', whose masses depend strongly on the functional, and whose real carriers often hop as small polarons."}}, "run_times": {"this_property": ["r²SCAN+rVV10 single point with band energies, 4 runs (70 atoms, 18 k-points): from 25 s (bands at 51 k-points) to 2.1 min (bands at 320 k-points) on 16 vCPUs (Intel Xeon), summing to 4.8 min.", "BoltzTraP2, band interpolation and Boltzmann transport (70 atoms, 4 bands, 189 irreducible k-points): 3 s on 4 vCPUs (Intel Xeon).", "Together these used 77 vCPU-minutes."]}}